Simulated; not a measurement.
{"formula": "AgGaS2", "space_group": "I-42d", "property": "relaxed structure and ground state", "method": {"name": "PBE0", "program": "dft", "in_general": "The crystal is relaxed with density functional theory in a plane-wave PAW code, using PBE0, a hybrid functional with a quarter of exact exchange, with spin. DFT starts from a learned potential's guess (PET-MAD or PET-OMat) where that lies near the starting structure, and from the starting structure too where the guess goes far. A few collinear magnetic orders are tried wherever a moment survives, and the relaxation keeps the starting symmetry unless such an order lowers it. All this is at 0 K, for perfectly ordered crystals, without zero-point energy, spin–orbit coupling, a Hubbard U or long-range dispersion forces. Here r²SCAN relaxes each crystal first and searches its magnetic orders. PBE0 then relaxes it again on a coarser k-mesh, and its energy is corrected to the usual mesh by the change that r²SCAN shows between the two. In HSE06, where we tested it, that leaves an error of about 2 meV per atom in an insulator, and up to 20 in a metal. Where both functionals give a crystal no moments and a gap of over 0.15 eV, and r²SCAN shows that the coarser mesh displaces its structure, that is corrected in the same way."}, "values": {"volume_Å3_per_atom": 21.69, "density_g_per_cm3": 4.63, "formation_energy_eV_per_atom": -0.653, "band_gap_eV": 2.91, "least_direct_gap_eV": 2.91, "magnetic_order": "none"}, "structure": {"cell": {"a": 5.766, "c": 10.441}, "sites": [["Ag", "4a", 0, 0, 0], ["Ga", "4b", 0, 0, 0.5], ["S", "8d", 0.2908, 0.25, 0.125]], "relaxed_in": "PBE0", "starting_structure": "a measured one from the Crystallography Open Database", "before_relaxation": {"space_group": "I-42d", "cell": {"a": 5.743, "c": 10.26}, "sites": [["Ag", "4a", 0, 0, 0], ["Ga", "4b", 0, 0, 0.5], ["S", "8d", 0.28, 0.25, 0.125]]}}, "measured": ["Measured at an unlisted temperature: a = 5.743 Å and c = 10.260 Å (Hahn et al., Zeitschrift für anorganische und allgemeine Chemie, 1953; COD 1509348). The relaxed volume is 2.6% larger. In the measured cell, the relaxed fractional coordinates put every atom within 0.07 Å of its measured place."], "notes_on_the_results": {"notes": ["Relaxed AgGaS₂: space group I-42d, 8 atoms in the primitive cell, 21.69 Å³ per atom, 4.63 g/cm³", "Neighbours: Ag has 4 S at 2.57 Å [AgS₄ tetrahedron, angles 105 to 119°]. Ga has 4 S at 2.29 Å [GaS₄ tetrahedron]. S has 2 Ga at 2.29 Å (116° apart) and 2 Ag at 2.57 Å. The shortest Ag–Ag distance is 3.89 Å, Ag–Ga 3.89 Å and Ga–Ga 3.89 Å.", "Formation energy: −0.653 eV per atom, from fcc Ag (space group Fm-3m), α-Ga (space group Cmce) and orthorhombic S₈ (space group Fddd).", "Magnetism: no moments.", "r²SCAN had relaxed the crystal to 21.52 Å³ per atom.", "Band gap (PBE0): 2.91 eV, direct, at Γ. On this structure r²SCAN's gap is 1.56 eV, and direct."]}, "run_times": {"this_calculation": ["r²SCAN single point, 4 runs (8 atoms): from 9 s (32 k-points) to 21 s (245 k-points) on 4 vCPUs, summing to 56 s.", "r²SCAN relaxation (8 atoms, 75 k-points, 4 steps): 13 s on 4 vCPUs (Intel Xeon 6975P-C).", "PBE0 relaxation (8 atoms, 32 k-points, 3 steps): 94 s on 16 vCPUs (Intel Xeon).", "r²SCAN single point with band energies, 2 runs (8 atoms, 75 k-points): 13 s (bands at 38 k-points) and 13 s (bands at 3 k-points) on 4 vCPUs (Intel Xeon).", "PBE0 single point with band energies (8 atoms, 75 k-points, bands at 1 k-point): 22 s on 16 vCPUs (Intel Xeon).", "Together these used 37 vCPU-minutes."]}}